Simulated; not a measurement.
{"title": "On GaF₃(01-12) at its sixfold site, AlCl(CH₃)₂ hands one Cl to one Ga atom, and leaves with one of the surface's halogen atoms", "sort": "barrier of a ligand exchange", "process": "A model of a step in thermal atomic layer etching. Materials and reagents are varied systematically, so this pair needn't be a known or workable etch.", "equation": "F* + AlCl(CH₃)₂ → Cl* + AlF(CH₃)₂", "notation": "A star marks what is bound to the surface. Each gas is the one written molecule, though some would condense or form dimers, as those of Al and Ga do strongly.", "surface": "GaF₃(01-12) at its sixfold site. The reacting atom is one of the top Ga atoms, chosen for its bonds to F. It starts with 6 F as neighbours, of which 1 F is terminal. Only paths that hand the ligand to that atom were searched.", "series": [{"series": "On fluorides and fluorinated surfaces, AlCl(CH₃)₂ hands one Cl to a metal atom, and leaves with one of the surface's halogen atoms", "what_changes": "the surface", "here": "GaF₃(01-12) at its sixfold site"}, {"series": "On surfaces of GaF₃, AlCl(CH₃)₂ hands one Cl to a metal atom, and leaves with one of the surface's halogen atoms", "what_changes": "the face or the site", "here": "GaF₃(01-12) at its sixfold site"}, {"series": "On GaF₃(01-12) at its sixfold site, a reagent hands one Cl to one Ga atom, and leaves with one of the surface's halogen atoms", "what_changes": "the reagent", "here": "AlCl(CH₃)₂"}, {"series": "On GaF₃(01-12) at its sixfold site, a compound of Al hands one Cl to one Ga atom, and leaves with one of the surface's halogen atoms", "what_changes": "the ligands that stay", "here": "AlCl(CH₃)₂"}, {"series": "On GaF₃(01-12) at its sixfold site, Al(CH₃)₂L hands one L to one Ga atom, and leaves with one of the surface's halogen atoms", "what_changes": "the ligand L", "here": "Cl"}], "method": {"slab": "The slab was cut from the crystal, at r²SCAN+rVV10's lattice, as a stoichiometric and nonpolar one whose ending the learned potential PET-MAD chose. Both its sides were relaxed in r²SCAN+rVV10 before its lowest atoms were held. For this record DFT relaxed all but the 56 held atoms of the slab's 192 (Ga₄₈F₁₄₄), in a periodic cell of 14.21 by 14.21 Å at 86° (2.01 nm²) that is 27.5 Å high.", "dft": "Plane-wave PAW DFT, with a cutoff of 570 eV (around which the plane waves fade out), the Γ point alone, Gaussian smearing of 0.02 eV and a dipole correction. Each gas is one molecule in a box, at the same cutoff. Structures were converged on r²SCAN+rVV10's own forces, to 0.03 eV/Å unless a doubt says otherwise, by our optimiser, in which a learned potential only chooses the next point. Each energy is then a single point with a search for lower electronic states, magnetic ones included. The values in HSE06-D3(BJ), rev-vdW-DF2, RPBE and ωB97M-V are such single points on r²SCAN+rVV10's structures, and not those methods' own minima or saddles. RPBE has no dispersion term, so can put a state that dispersion binds, as it does a large adsorbed molecule, far too high.", "search": "Paths were searched with the potential PET-MAD (PET-MAD-S 1.6, learned from r²SCAN without spin), with D3(BJ) added. From 15 choices of reacting atoms it relaxed 288 poses with the bonds half made, tried to climb from 56 of them to saddles, and drove the bonds from 20 other starts, and found 25 paths, repeats included. The choices were of these sorts: Al goes to a terminal F of the same Ga atom; Al goes to a bridging F of the same Ga atom; Al goes to a bridging F that isn't bonded to that Ga atom; Al goes to a terminal F that isn't bonded to that Ga atom. 3 of the lowest paths were then tried in DFT. The record gives one that runs downhill from the gas if there is one, and otherwise the lowest, preferring those without side reactions. Each saddle has a negative curvature in DFT, and was followed down on both sides. A lower path, or another reaction altogether, may exist. Any barrier between the gas and the path's start wasn't searched for in DFT. Where a path's products lie above its saddle, it was ranked mostly by their energy in the potential. The potential also searched for deeper bound states, from about 30 starts in which the ligand had already passed. In r²SCAN+rVV10, none had a rise to the products over 0.1 eV above the path's largest.", "zero_point_terms": "They are harmonic, from the vibrations of 17 atoms at and around the reacting bonds, with all the others held.", "warnings": "The optimiser's points go through the program's interface for dynamics, which can warn of a trajectory's energy whenever the search jumps to an unrelated structure. A real change of electronic state at a given structure shows against its single point, and is then listed as a doubt."}, "known_errors": ["This sort missed our check against the temperatures at which chlorosilanes begin to exchange Cl for F on fluoride powders, which tests only an order. Over 14 cases, the path's highest point over the free reagent in r²SCAN+rVV10 put 16 of 22 like pairs (73%) in the measured order, where the mark was 75% and chance gives 50%. No other reagent or sort of surface was tested. Si(CH₃)₄, which doesn't react, lay above SiCl₄ on 5 of the 5 fluorides that have both values, where the mark was 5 of 6. No single step's measured barrier was found.", "A search with twice the effort and another seed led DFT to a highest saddle or a product over 0.1 eV lower in 8 of 28 repeated cases (by up to 1.19 eV), and to another sort of outcome in 3. On bare oxides alone, it found a lower one in 4 of 7. A finer k-mesh changed 14 cases' energies by 0.003 eV on average (0.4% of their mean size), and by at most 0.01.", "Molecules and crystals passed our check of the changes between like cases, against measured or tabulated enthalpies, which include the vibrations that these energies lack. r²SCAN+rVV10's mean errors, with their shares of the enthalpies' mean size, were 0.17 eV (5%) for 19 sublimations of halides, 0.10 eV (9%) for 13 gaseous dimers and adducts, 0.31 eV (33%) for 9 gas reactions that each exchange two to four F for Cl (half of it from InF₃ alone) and 0.33 eV (35%) for 4 reactions that form gaseous acetylacetonates. In the first two groups its values mostly lie above the enthalpies. On r²SCAN+rVV10's structures the four shares were 4, 8, 50 and 52% in HSE06-D3(BJ); 11, 10, 39 and 46% in rev-vdW-DF2; 43, 42, 41 and 53% in RPBE; 4, 5, 35 and 24% in ωB97M-V.", "Energies are electronic ones, extrapolated to no smearing, with no zero-point, thermal or entropy terms and no spin–orbit coupling. They hold for this slab and coverage, and the slab's size wasn't varied for this case."], "doubts": ["Some of these results are doubtful; see the notes after them."], "reacting_bonds": {"site_and_mechanism": "Al goes to a terminal F of the same Ga atom", "bonds_to_form": ["Cl194–Ga46", "Al193–F182"], "bonds_to_break": ["Al193–Cl194"], "bonds_free_to_break_or_stay": ["F182–Ga46"]}, "outcome": "Two saddles were found on the path. The step's largest rise is from the path's end to the products apart.", "values": [{"quantity": "barrier", "definition": "The energy of saddle 1 less that of the path's start. It's the path's largest rise from a minimum to a later saddle.", "eV": {"r²SCAN+rVV10": 0.99, "HSE06-D3(BJ)": 1.04, "rev-vdW-DF2": 0.88, "RPBE": 0.98, "ωB97M-V": 0.96}, "agreement": "The slab's 4 methods with dispersion span 0.16 eV, or 16% of r²SCAN+rVV10's value.", "zero_point_term_to_add_eV": {"r²SCAN+rVV10": -0.01}}, {"quantity": "saddle's energy from the gas", "definition": "The energy of saddle 1 less that of the reactants apart. It's negative where the saddle lies below the gas's level.", "eV": {"r²SCAN+rVV10": -1.35, "HSE06-D3(BJ)": -1.16, "rev-vdW-DF2": -1.11, "RPBE": -0.07, "ωB97M-V": -1.3}, "agreement": "The slab's 4 methods with dispersion agree on the sign, and span 0.24 eV, or 18% of r²SCAN+rVV10's value. RPBE, without dispersion, has the same sign as r²SCAN+rVV10.", "zero_point_term_to_add_eV": {"r²SCAN+rVV10": 0.06}}, {"quantity": "reverse barrier", "definition": "The energy of saddle 1 less that of the path's end. It's the largest such rise on the way back from the path's end.", "eV": {"r²SCAN+rVV10": 1.74, "HSE06-D3(BJ)": 1.76, "rev-vdW-DF2": 1.58, "RPBE": 1.58, "ωB97M-V": 1.74}, "agreement": "The slab's 4 methods with dispersion span 0.18 eV, or 10% of r²SCAN+rVV10's value.", "zero_point_term_to_add_eV": {"r²SCAN+rVV10": 0.0}}, {"quantity": "largest rise", "definition": "Each method's own largest rise from one state to a later one, between the reactants and the products, among the states that it calculated. In r²SCAN+rVV10 it's from the path's end to the products apart.", "eV": {"r²SCAN+rVV10": 2.66, "HSE06-D3(BJ)": 2.46, "rev-vdW-DF2": 2.22, "RPBE": 1.31, "ωB97M-V": 2.57}, "agreement": "The slab's 4 methods with dispersion span 0.44 eV, or 17% of r²SCAN+rVV10's value.", "zero_point_term_to_add_eV": {"r²SCAN+rVV10": -0.06}}, {"quantity": "adsorption energy", "definition": "The energy of intermediate 1 less that of the reactants apart. It's negative where the gas binds. That state is a chemically bound adduct, with Al193–F182 formed. Only places near the reacting sites were searched.", "eV": {"r²SCAN+rVV10": -2.52, "HSE06-D3(BJ)": -2.4, "rev-vdW-DF2": -2.2, "RPBE": -1.25, "ωB97M-V": -2.47}, "agreement": "The slab's 4 methods with dispersion agree on the sign, and span 0.32 eV, or 13% of r²SCAN+rVV10's value. RPBE, without dispersion, has the same sign as r²SCAN+rVV10.", "zero_point_term_to_add_eV": {"r²SCAN+rVV10": 0.05}}, {"quantity": "reaction energy", "definition": "The energy of the products apart less that of the reactants apart. It's negative where the step releases energy. The surface after was relaxed from this path's end, and may not be in its lowest form.", "eV": {"r²SCAN+rVV10": -0.43, "HSE06-D3(BJ)": -0.46, "rev-vdW-DF2": -0.48, "RPBE": -0.34, "ωB97M-V": -0.48}, "agreement": "The slab's 4 methods with dispersion agree on the sign, and span 0.05 eV, or 12% of r²SCAN+rVV10's value. RPBE, without dispersion, has the same sign as r²SCAN+rVV10.", "zero_point_term_to_add_eV": {"r²SCAN+rVV10": -0.01}}, {"quantity": "reaction energy before anything leaves", "definition": "The energy of the path's end less that of the reactants apart.", "eV": {"r²SCAN+rVV10": -3.09, "HSE06-D3(BJ)": -2.92, "rev-vdW-DF2": -2.7, "RPBE": -1.65, "ωB97M-V": -3.04}, "agreement": "The slab's 4 methods with dispersion agree on the sign, and span 0.39 eV, or 13% of r²SCAN+rVV10's value. RPBE, without dispersion, has the same sign as r²SCAN+rVV10.", "zero_point_term_to_add_eV": {"r²SCAN+rVV10": 0.05}}, {"quantity": "desorption energy of what leaves", "definition": "The energy of the products apart less that of the path's end. It includes the surface's relaxation afterwards, and no barrier to it was searched for.", "eV": {"r²SCAN+rVV10": 2.66, "HSE06-D3(BJ)": 2.46, "rev-vdW-DF2": 2.22, "RPBE": 1.31, "ωB97M-V": 2.57}, "agreement": "The slab's 4 methods with dispersion agree on the sign, and span 0.44 eV, or 17% of r²SCAN+rVV10's value. RPBE, without dispersion, has the same sign as r²SCAN+rVV10.", "zero_point_term_to_add_eV": {"r²SCAN+rVV10": -0.06}}], "rate_constants": {"about": "log₁₀ of rates in s⁻¹ over one saddle at one site, by harmonic transition-state theory. Each takes its method's energies, and r²SCAN+rVV10's quantum vibrations of the atoms that the zero-point terms cover, with those under 50 cm⁻¹ raised to that. The spread is that of the methods with dispersion. It isn't the whole error, since tunnelling, other paths, anharmonic motion and the other atoms' entropy are left out. None is given where a barrier is too low for the theory, or from a molecule that the method binds by under 3kT. They haven't been checked against measurements, and aren't rates of growth or etching.", "tables": [{"of": "From the path's start over saddle 1. The molecule can desorb instead, so this doesn't rank gases by how readily they react. The products lie above this saddle, so the whole step can be far slower.", "rates": [{"celsius": 150, "log10_per_second": {"r²SCAN+rVV10": 0.7, "HSE06-D3(BJ)": 0.1, "rev-vdW-DF2": 1.9, "RPBE": 0.7, "ωB97M-V": 0.9}, "spread_in_decades": 1.8}, {"celsius": 250, "log10_per_second": {"r²SCAN+rVV10": 2.9, "HSE06-D3(BJ)": 2.4, "rev-vdW-DF2": 3.9, "RPBE": 3.0, "ωB97M-V": 3.1}, "spread_in_decades": 1.5}, {"celsius": 350, "log10_per_second": {"r²SCAN+rVV10": 4.4, "HSE06-D3(BJ)": 4.0, "rev-vdW-DF2": 5.3, "RPBE": 4.5, "ωB97M-V": 4.6}, "spread_in_decades": 1.3}]}, {"of": "Backwards from the path's end over saddle 1. The molecule can desorb instead, so this doesn't rank gases by how readily they react.", "rates": [{"celsius": 150, "log10_per_second": {"r²SCAN+rVV10": -8.8, "HSE06-D3(BJ)": -9.0, "rev-vdW-DF2": -6.9, "RPBE": -6.8, "ωB97M-V": -8.8}, "spread_in_decades": 2.1}, {"celsius": 250, "log10_per_second": {"r²SCAN+rVV10": -4.8, "HSE06-D3(BJ)": -5.0, "rev-vdW-DF2": -3.3, "RPBE": -3.2, "ωB97M-V": -4.8}, "spread_in_decades": 1.7}, {"celsius": 350, "log10_per_second": {"r²SCAN+rVV10": -2.1, "HSE06-D3(BJ)": -2.3, "rev-vdW-DF2": -0.8, "RPBE": -0.8, "ωB97M-V": -2.1}, "spread_in_decades": 1.5}]}]}, "notes": ["The bond Al193–F182 is already made at the path's start, so the reagent is chemically bound there, and any barrier to that bond's forming is unknown."], "states": {"about": "All of these are r²SCAN+rVV10's, unless a key names another method. An atom's number is its place in the cell, and a bonded neighbour is any atom within about 1.3 times the sum of the covalent radii, which at a saddle can be a mere contact. Energies count from the surface before the step, with any arriving gas far away. An imaginary wavenumber is from DFT's curvature along a direction that the optimiser's model gave, so its size is a lower limit. A slab's gap and edges are those of the whole thin slab at its k-points, surface states and underside included, so they aren't the material's own. Where a molecule has no bound empty level, its LUMO is a state of its box. The dipole is the whole cell's, and is positive where its positive end is on top.", "in_order": [{"state": "the surface before the step", "is": "a minimum", "lengths_Å": {"F182–Ga46": 1.74}, "bonded_neighbours_Å": {"Ga46": "F182 1.74, F141 1.92, F149 1.94, F171 1.94, F168 1.96, F128 1.96", "F182": "Ga46 1.74"}, "bader_charges_e": {"Ga46": 2.22, "F182": -0.72}, "gap_eV": {"r²SCAN+rVV10": 4.49, "HSE06-D3(BJ)": 6.03}, "band_edges_from_the_vacuum_eV": {"r²SCAN+rVV10": {"highest_filled": -10.25, "lowest_empty": -5.76}, "HSE06-D3(BJ)": {"highest_filled": -11.43, "lowest_empty": -5.4}}, "dipole_e_Å": 0.0}, {"state": "the arriving gas", "is": "a molecule of AlC₂H₆Cl", "lengths_Å": {"Al193–Cl194": 2.11}, "bonded_neighbours_Å": {"Al193": "C199 1.94, C195 1.94, Cl194 2.11", "Cl194": "Al193 2.11"}, "bader_charges_e": {"Al193": 2.36, "Cl194": -0.85}, "homo_lumo_gap_eV": {"r²SCAN+rVV10": 5.82, "HSE06-D3(BJ)": 6.49}}, {"state": "the path's start", "is": "a minimum", "energy_eV": -2.33, "lengths_Å": {"Cl194–Ga46": 3.96, "Al193–F182": 1.82, "Al193–Cl194": 2.33, "F182–Ga46": 1.85}, "bonded_neighbours_Å": {"Ga46": "F182 1.85, F168 1.87, F149 1.90, F141 1.91, F128 1.91, F171 1.91", "F182": "Al193 1.82, Ga46 1.85", "Al193": "F182 1.82, C199 1.93, C195 1.93, Cl194 2.33", "Cl194": "Ga42 2.29, Al193 2.33"}, "bader_charges_e": {"Ga46": 2.25, "F182": -0.84, "Al193": 2.42, "Cl194": -0.69, "sum over the atoms from the gas": 0.24}, "gap_eV": {"r²SCAN+rVV10": 1.9, "HSE06-D3(BJ)": 2.91}, "dipole_e_Å": 0.48, "other_bonds_since_the_reactants": "Ga42–Cl194 formed"}, {"state": "saddle 1", "is": "a saddle", "energy_eV": -1.35, "lengths_Å": {"Cl194–Ga46": 3.6, "Al193–F182": 1.82, "Al193–Cl194": 2.47, "F182–Ga46": 2.53}, "angles_deg": {"Al193–Cl194–Ga46": 69, "F182–Ga46–Cl194": 65, "Cl194–Al193–F182": 105, "Ga46–F182–Al193": 108}, "imaginary_wavenumber_per_cm": 112, "bonded_neighbours_Å": {"Ga46": "F168 1.83, F149 1.85, F128 1.86, F171 1.87, F141 1.90", "F182": "Al193 1.82, Ga44 2.17", "Al193": "F182 1.82, C199 1.92, C195 1.94, Cl194 2.47", "Cl194": "Ga42 2.30, Al193 2.47"}, "bader_charges_e": {"Ga46": 2.21, "F182": -0.87, "Al193": 2.41, "Cl194": -0.68}, "gap_eV": {"r²SCAN+rVV10": 2.13, "HSE06-D3(BJ)": 3.13}, "dipole_e_Å": 0.56, "other_bonds_since_the_reactants": "Ga42–Cl194 and Ga44–F182 formed"}, {"state": "intermediate 1", "is": "a minimum", "energy_eV": -2.52, "lengths_Å": {"Cl194–Ga46": 2.24, "Al193–F182": 1.78, "Al193–Cl194": 2.44, "F182–Ga46": 3.39}, "bonded_neighbours_Å": {"Ga46": "F171 1.88, F141 1.92, F149 1.92, F168 1.94, F128 1.95, Cl194 2.24", "F182": "Al193 1.78, Ga44 1.88", "Al193": "F182 1.78, C195 1.93, C199 1.93, Cl194 2.44", "Cl194": "Ga46 2.24, Al193 2.44"}, "bader_charges_e": {"Ga46": 2.14, "F182": -0.85, "Al193": 2.42, "Cl194": -0.66}, "gap_eV": {"r²SCAN+rVV10": 1.96, "HSE06-D3(BJ)": 2.97}, "dipole_e_Å": 0.54, "other_bonds_since_the_reactants": "Ga44–F182 formed"}, {"state": "saddle 2", "is": "a saddle", "energy_eV": -2.39, "lengths_Å": {"Cl194–Ga46": 2.21, "Al193–F182": 1.77, "Al193–Cl194": 2.73, "F182–Ga46": 3.33}, "angles_deg": {"Al193–Cl194–Ga46": 104, "F182–Ga46–Cl194": 59, "Cl194–Al193–F182": 77, "Ga46–F182–Al193": 95}, "imaginary_wavenumber_per_cm": 92, "bonded_neighbours_Å": {"Ga46": "F171 1.90, F149 1.93, F141 1.93, F168 1.94, F128 1.98, Cl194 2.21", "F182": "Al193 1.77, Ga44 1.88", "Al193": "F182 1.77, C199 1.93, C195 1.94, Cl194 2.73", "Cl194": "Ga46 2.21, Al193 2.73"}, "bader_charges_e": {"Ga46": 2.12, "F182": -0.85, "Al193": 2.42, "Cl194": -0.62}, "gap_eV": {"r²SCAN+rVV10": 2.08, "HSE06-D3(BJ)": 3.08}, "dipole_e_Å": 0.57, "other_bonds_since_the_reactants": "Ga44–F182 formed"}, {"state": "the path's end", "is": "a minimum", "energy_eV": -3.09, "lengths_Å": {"Cl194–Ga46": 2.14, "Al193–F182": 1.81, "Al193–Cl194": 4.18, "F182–Ga46": 3.44}, "bonded_neighbours_Å": {"Ga46": "F171 1.91, F141 1.94, F149 1.96, F168 1.97, F128 2.00, Cl194 2.14", "F182": "Al193 1.81, Ga44 1.88", "Al193": "F182 1.81, F183 1.85, C199 1.93, C195 1.94", "Cl194": "Ga46 2.14"}, "bader_charges_e": {"Ga46": 2.1, "F182": -0.84, "Al193": 2.46, "Cl194": -0.56}, "gap_eV": {"r²SCAN+rVV10": 1.75, "HSE06-D3(BJ)": 2.75}, "dipole_e_Å": 0.42, "other_bonds_since_the_reactants": "Ga44–F182 and F183–Al193 formed"}, {"state": "the surface after the step", "is": "a minimum", "lengths_Å": {"Cl194–Ga46": 2.13}, "bonded_neighbours_Å": {"Ga46": "F141 1.93, F149 1.94, F171 1.95, F168 1.96, F128 1.99, Cl194 2.13", "Cl194": "Ga46 2.13"}, "bader_charges_e": {"Ga46": 2.1, "Cl194": -0.56}, "gap_eV": {"r²SCAN+rVV10": 3.33, "HSE06-D3(BJ)": 4.39}, "band_edges_from_the_vacuum_eV": {"r²SCAN+rVV10": {"highest_filled": -9.02, "lowest_empty": -5.69}, "HSE06-D3(BJ)": {"highest_filled": -9.71, "lowest_empty": -5.32}}, "dipole_e_Å": 0.09}, {"state": "the leaving gas", "is": "a molecule of AlC₂H₆F", "lengths_Å": {"Al193–F182": 1.66}, "bonded_neighbours_Å": {"F182": "Al193 1.66", "Al193": "F182 1.66, C195 1.94, C199 1.94"}, "bader_charges_e": {"F182": -0.89, "Al193": 2.41}, "homo_lumo_gap_eV": {"r²SCAN+rVV10": 6.16, "HSE06-D3(BJ)": 6.69}}]}, "structures": {"about": "Positions in Å of the reacting groups and the atoms that hold them, with the vacuum along +z. The minima and saddles are r²SCAN+rVV10's. The slab is periodic in its plane, so two bonded atoms may be printed a cell apart.", "the path's start": "Ga42 5.04 11.27 14.98; Ga44 1.14 7.78 14.67; Ga46 4.79 7.71 14.97; F128 5.08 7.13 13.18; F141 6.61 7.36 15.41; F149 4.32 5.92 15.42; F168 5.31 9.43 14.47; F171 2.98 8.08 14.49; F182 4.33 8.17 16.71; F183 0.65 4.80 16.70; Al193 4.56 9.14 18.23; Cl194 5.66 10.90 17.15; C195 5.94 8.24 19.24; H196 5.54 7.34 19.72; H197 6.78 7.93 18.62; H198 6.34 8.86 20.04; C199 2.82 9.73 18.81; H200 2.90 10.32 19.73; H201 2.29 10.36 18.08; H202 2.17 8.88 19.04", "saddle 1": "Ga42 4.97 11.21 15.00; Ga44 1.35 7.83 14.82; Ga46 4.75 7.66 14.72; F128 5.20 7.02 13.03; F141 6.52 7.39 15.36; F149 4.30 5.98 15.37; F168 5.27 9.38 14.36; F171 3.08 8.11 14.02; F182 2.86 8.01 16.36; F183 0.64 4.81 16.73; Al193 3.58 8.71 17.88; Cl194 5.28 10.31 17.09; C195 4.79 7.31 18.47; H196 4.22 6.43 18.79; H197 5.52 6.97 17.73; H198 5.37 7.65 19.34; C199 2.27 9.75 18.83; H200 2.72 10.22 19.71; H201 1.82 10.54 18.23; H202 1.45 9.11 19.19", "saddle 2": "Ga42 4.95 11.35 14.69; Ga44 1.23 7.71 14.83; Ga46 4.76 7.76 15.11; F128 5.10 7.25 13.23; F141 6.62 7.32 15.35; F149 4.28 5.91 15.33; F168 5.35 9.53 14.60; F171 3.03 8.14 14.41; F182 1.81 7.21 16.54; F183 0.85 4.79 16.75; Al193 2.47 6.51 18.02; Cl194 4.44 8.23 17.24; C195 3.61 4.97 18.24; H196 3.04 4.17 18.73; H197 4.06 4.52 17.36; H198 4.43 5.23 18.91; C199 1.55 7.43 19.46; H200 1.85 7.05 20.44; H201 1.74 8.50 19.44; H202 0.47 7.30 19.37", "the path's end": "Ga42 4.96 11.32 14.67; Ga44 1.24 7.72 14.88; Ga46 4.78 7.80 15.13; F128 5.07 7.21 13.24; F141 6.64 7.29 15.31; F149 4.32 5.92 15.43; F168 5.35 9.53 14.40; F171 3.02 8.10 14.43; F182 1.73 7.21 16.62; F183 0.73 4.76 16.72; Al193 1.32 6.03 17.93; Cl194 4.58 8.52 17.13; C195 2.98 5.34 18.65; H196 2.81 4.45 19.26; H197 3.71 5.07 17.89; H198 3.47 6.08 19.30; C199 -0.24 6.68 18.85; H200 -0.48 6.09 19.74; H201 -0.09 7.71 19.18; H202 -1.14 6.70 18.22"}, "notes_on_the_results": {"doubts": ["The highest saddle lies 0.8 eV above the top of the potential's best path. Either the potential is that far off here, or DFT has lost a lower route."]}, "run_times": ["search for a molecule's low forms with the learned potential OrbMol-v2, 2 runs (10 atoms): 18 to 21 s each on 8 vCPUs (AMD EPYC).", "search for the step's paths with the learned potential PET-MAD and D3(BJ) (202 atoms): 13,815 s on 16 vCPUs (AMD EPYC).", "r²SCAN+rVV10 relaxation, with the learned potential PET-MAD choosing the steps, 11 runs (192 to 202 atoms): 59 to 331 s each on 16 vCPUs (AMD EPYC, Intel Xeon).", "r²SCAN+rVV10 single point, with a search for lower electronic states, 16 runs (192 to 202 atoms): 102 to 588 s each on 16 vCPUs (AMD EPYC, Intel Xeon).", "r²SCAN+rVV10 relaxation of a molecule in the DFT code, with the learned potential PET-MAD choosing the steps, 3 runs (10 atoms): 19 to 40 s each on 8 vCPUs (AMD EPYC, Intel Xeon).", "r²SCAN+rVV10 single point of a molecule in the DFT code, with a search for lower electronic states, 5 runs (10 atoms): 26 to 54 s each on 8 vCPUs (AMD EPYC).", "r²SCAN+rVV10 search for saddles and their ends in the DFT code, with the learned potential PET-MAD choosing the steps (202 atoms): 4,062 s on 16 vCPUs (Intel Xeon).", "rev-vdW-DF2 single point of a molecule in the DFT code, with a search for lower electronic states, 4 runs (10 atoms): 18 to 37 s each on 8 vCPUs (AMD EPYC).", "RPBE single point of a molecule in the DFT code, with a search for lower electronic states, 4 runs (10 atoms): 11 to 34 s each on 8 vCPUs (AMD EPYC, Intel Xeon).", "HSE06-D3(BJ) single point of a molecule in the DFT code, with a search for lower electronic states, 4 runs (10 atoms): 29 to 75 s each on 8 vCPUs (AMD EPYC, Intel Xeon).", "ωB97M-V single point of a molecule in the DFT code, with a search for lower electronic states, 2 runs (10 atoms): 50 to 163 s each on 8 vCPUs (AMD EPYC, Intel Xeon).", "rev-vdW-DF2 single point, with a search for lower electronic states, 3 runs (192 atoms): 66 to 104 s each on 16 vCPUs (AMD EPYC).", "RPBE single point, with a search for lower electronic states, 3 runs (192 atoms): 50 to 77 s each on 16 vCPUs (AMD EPYC).", "HSE06-D3(BJ) single point, with a search for lower electronic states, 3 runs (192 atoms): 19 to 21 s each on one H200.", "ωB97M-V single point, with a search for lower electronic states, 3 runs (192 atoms): 53 to 58 s each on one H200.", "rev-vdW-DF2 single points on 6 structures in the DFT code, with a search for lower electronic states (202 atoms): 2,271 s on 16 vCPUs (Intel Xeon).", "RPBE single points on 6 structures in the DFT code, with a search for lower electronic states (202 atoms): 846 s on 16 vCPUs (Intel Xeon).", "HSE06-D3(BJ) single points on 6 structures in the DFT code, with a search for lower electronic states (202 atoms): 4,218 s on 16 vCPUs (AMD EPYC).", "a run of the DFT code that needed more memory (192 atoms): 740 s on 16 vCPUs (AMD EPYC).", "ωB97M-V single points on 6 structures in the DFT code, with a search for lower electronic states (202 atoms): 378 s on one H100.", "r²SCAN+rVV10 force constants by finite differences in the DFT code, 7 runs (192 to 202 atoms): 1,102 to 7,331 s each on 16 vCPUs (AMD EPYC, Intel Xeon).", "r²SCAN+rVV10 force constants by finite differences in the DFT code, 2 runs (10 atoms): 241 to 527 s each on 8 vCPUs (AMD EPYC, Intel Xeon).", "search for bound states with the learned potential PET-MAD and D3(BJ) (202 atoms): 470 s on 16 vCPUs (AMD EPYC).", "search for low forms with the learned potential PET-MAD and D3(BJ) (192 atoms): 2,604 s on 16 vCPUs (AMD EPYC).", "r²SCAN+rVV10 relaxation of a molecule in the DFT code, with the learned potential OrbMol-v2 choosing the steps, 2 runs (10 atoms): 19 to 28 s each on 16 vCPUs (AMD EPYC).", "a run of the DFT code that needed more memory, 2 runs (10 atoms): 33 to 49 s each on 8 vCPUs (AMD EPYC).", "ωB97M-V single point of a molecule in the DFT code, with a search for lower electronic states, 2 runs (10 atoms): 17 to 19 s each on one H200."]}